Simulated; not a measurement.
{"formula": "LaCuSeS", "space_group": "P2_1/c", "property": "electric field gradients and quadrupole couplings", "method": {"name": "r²SCAN", "program": "dft", "known_error": "In our tests on 74 crystals, 83 quadrupole couplings of various elements lay typically 10% from the measured ones, and within 25% four times in five, though small ones can be far off."}, "notes": ["The gradients are for atoms at rest. Vzz is the tensor's principal value of largest size. A coupling is the size of eQVzz/h, for the isotope's tabulated quadrupole moment Q (Stone, IAEA, INDC(NDS)-0833, 2021).", "The remaining notes are on the crystal's structure and ground state.", "r²SCAN puts Cu's and Ag's filled d levels too high, so such a compound's gap is typically 0.6 to 1.1 eV too narrow, and can close."], "structure": {"cell": {"a": 6.519, "b": 7.499, "c": 7.166, "beta": 96.47}, "sites": [["La", "4e", 0.1724, 0.0437, 0.2898], ["Cu", "4e", 0.4302, 0.6626, 0.4551], ["Se", "4e", 0.396, 0.1101, 0.7237], ["S", "4e", 0.0935, 0.7267, 0.4999]], "relaxed_in": "r²SCAN", "starting_structure": "a guess, made by putting other elements into another crystal's structure, and relaxing or resizing it with learned potentials"}, "values": {"sites": {"La": {"Vzz_1e21_V_per_m2": -9.68, "asymmetry": 0.27, "isotope": "139La", "quadrupole_coupling_size_MHz": 48.2, "highest_NQR_line_MHz": 10.3}, "Cu": {"Vzz_1e21_V_per_m2": 1.9, "asymmetry": 0.35, "Vzz_axis": "at 87° to its shortest bond (to S)", "isotope": "63Cu", "quadrupole_coupling_size_MHz": 10.1, "highest_NQR_line_MHz": 5.14}, "Se": {"Vzz_1e21_V_per_m2": 17.0, "asymmetry": 0.45}, "S": {"Vzz_1e21_V_per_m2": 4.23, "asymmetry": 0.59, "isotope": "33S", "quadrupole_coupling_size_MHz": 7.09, "highest_NQR_line_MHz": 3.75}}}, "ground_state": {"method": "r²SCAN", "program": "dft", "energy_above_hull_meV_per_atom": 0, "magnetic_order": "none"}, "notes_on_the_results": {"notes": ["By Löwdin's projections, Cu's d orbitals hold 9.79 electrons, and dxy + dx²−y² − (dxz + dyz)/2 − dz² is −0.02, with z along the axis of Vzz. These counts move charge from anions to cations, so they compare only between sites with like neighbours, and to about 0.03 electron. A positive imbalance makes Vzz more positive, but uneven p orbitals, which aren't counted, often outweigh it."]}, "run_times": {"this_property": ["r²SCAN single point with electric field gradients (16 atoms, 120 k-points): 12 s on 16 vCPUs (AMD EPYC).", "r²SCAN single point (16 atoms, 120 k-points): 22 s on 16 vCPUs (AMD EPYC).", "Together these used 9.1 vCPU-minutes."]}}